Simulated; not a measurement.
{"formula": "Sc5Ga2Sb2", "space_group": "Cmce", "property": "electric field gradients and quadrupole couplings", "method": {"name": "r²SCAN", "program": "dft", "known_error": "In our tests on 74 crystals, none a known magnet or with a U, 83 quadrupole couplings lay typically 10% from the measured ones, but small ones can be far off, and in four salts with nearly degenerate d orbitals Fe's Mössbauer splittings were mostly 1.6 to 3 times too large."}, "notes": ["The gradients are for atoms at rest. Vzz is the tensor's principal value of largest size. A coupling is the size of eQVzz/h, for the isotope's tabulated quadrupole moment Q (Stone, IAEA, INDC(NDS)-0833, 2021). A site's number counts its element's sites in the structure's order.", "Spin–orbit coupling is left out, which can move the gradients at and beside Sb. In our tests it moved some heavy elements' by next to nothing, and Bi's in Bi₂Se₃ by over half.", "The gradients are those of the magnetic state, whose order, uneven filling of the orbitals or slight distortion can give a site a gradient or an asymmetry that the structure's symmetry forbids. Where it makes a site's atoms differ, the largest is given. An NQR line leaves out the hyperfine field of that order, which would split it."], "caution": "Some of these results are doubtful; see the notes after them.", "values": {"sites": {"Sc1": {"Vzz_1e21_V_per_m2": 2.74, "asymmetry": 0.09, "isotope": "45Sc", "quadrupole_coupling_size_MHz": 14.6, "highest_NQR_line_MHz": 3.12}, "Sc2": {"Vzz_1e21_V_per_m2": 0.79, "asymmetry": 0.69, "isotope": "45Sc", "quadrupole_coupling_size_MHz": 4.22, "highest_NQR_line_MHz": 0.858}, "Ga": {"Vzz_1e21_V_per_m2": 4.82, "asymmetry": 0.03, "isotope": "69Ga", "quadrupole_coupling_size_MHz": 19.9, "highest_NQR_line_MHz": 9.97}, "Sb": {"Vzz_1e21_V_per_m2": 1.77, "asymmetry": 0.94, "Vzz_axis": "at 90° to its shortest bond (to Sc)", "isotope": "121Sb", "quadrupole_coupling_size_MHz": 23.3, "highest_NQR_line_MHz": 6.22}}}, "structure": {"cell": {"a": 14.41, "b": 7.448, "c": 7.454}, "sites": [["Sc", "4a", 0, 0, 0], ["Sc", "16g", 0.1275, 0.168, 0.3325], ["Ga", "8f", 0, 0.1279, 0.6266], ["Sb", "8d", 0.2058, 0, 0]], "relaxed_in": "r²SCAN", "starting_structure": "a calculated one from the Alexandria database"}, "ground_state": {"method": "r²SCAN", "program": "dft", "energy_above_hull_meV_per_atom": 0, "magnetic_order": "ferromagnetic", "kind_of_order_is_decided_in_this_method": false}, "notes_on_the_results": {"notes": ["By Löwdin's projections, Sb's p orbital along the axis of Vzz holds 1.35 electrons, and the two across it 1.36 each on average. These counts move charge from anions to cations, so they compare only between sites with like neighbours, and to about 0.03 electron. In our tests an imbalance of under 0.2 electron followed the gradient poorly.", "At Sc1, Sc2 and Ga, a coarser mesh of k-points may change the gradient by up to a quarter, or by 0.04 × 10²¹ V/m² where it is small.", "Where the asymmetry is near 1, Vzz's sign and axis say little.", "The remaining notes are on the crystal's structure and ground state.", "The magnetic order is undecided, since the lowest states are too close to rank with confidence. DFT often gives a metal weak moments that the real one lacks, so this one's may not be real."]}, "run_times": {"this_property": ["r²SCAN single point with electric field gradients, 2 runs (18 atoms, spin-polarised): 70 s (300 k-points) and 1.9 min (560 k-points) on 16 vCPUs (AMD EPYC).", "r²SCAN single point (18 atoms, 300 k-points, spin-polarised): 71 s on 16 vCPUs (AMD EPYC).", "Together these used 68 vCPU-minutes."]}}